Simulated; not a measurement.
{"formula": "BaMgAgAs2", "space_group": "I-4m2", "property": "relaxed structure and formation energy", "method": {"name": "r²SCAN", "program": "dft", "known_error": "On compounds other than oxides and halides in our tests, it missed measured formation enthalpies by 0.06 eV per atom and volumes by 1.6% on average. Its competing phases and elements may have used any of our builds. Put on one zero, their energies agreed within 0.13 meV per atom in nine of ten, but about one magnetic run in fifty ended in another state."}, "notes": ["A learned potential took the relaxation's first steps, and DFT finished it. No distortion of lower symmetry was looked for, except any that an order of spins or orbitals brings, so the crystal may be unstable against one.", "The hull is built from a list of measured and predicted phases of these elements, in the same method. Most of those were relaxed by a learned potential and then loosely by DFT, which in a few left the potential's cell as it was.", "In our tests the cohesive energies of 22 transition metals missed by 0.4 eV per atom on average, and a compound carries its elements' errors in proportion.", "The states at the Fermi level are averaged over about 0.1 eV.", "Our list of phases has no other structure of this formula, so none was compared."], "structure": {"cell": {"a": 4.362, "c": 12.857}, "sites": [["Ba", "2a", 0, 0, 0], ["Mg", "2c", 0, 0.5, 0.25], ["Ag", "2d", 0, 0.5, 0.75], ["As", "4e", 0, 0, 0.3728]], "relaxed_in": "r²SCAN", "before_relaxation": {"source": "a calculated one from the Alexandria database", "space_group": "I-4m2", "cell": {"a": 4.4, "c": 12.847}, "sites": [["Ba", "2a", 0, 0, 0], ["Mg", "2c", 0, 0.5, 0.25], ["Ag", "2d", 0, 0.5, 0.75], ["As", "4e", 0, 0, 0.3761]]}}, "values": {"formation_energy_eV_per_atom": -0.802, "energy_above_hull_meV_per_atom": 72, "cohesive_energy_eV_per_atom": 3.27, "band_gap_eV": 0.0, "states_at_fermi_level_per_eV_per_atom": 0.45, "unenhanced_sommerfeld_coefficient_mJ_per_K2_per_mol_of_atoms": 1.05, "density_g_per_cm3": 5.69, "volume_Å3_per_atom": 24.47, "magnetic_order": "none", "dimensions_of_bonding": 3, "is_polar": false, "nearest_neighbours_Å": {"Ag–As": 2.69, "Mg–As": 2.69, "Ba–As": 3.49}, "neighbours": {"Ba": "8 As at 3.49 Å [distorted BaAs₈ cube]", "Mg": "4 As at 2.69 Å and 4 Ag at 3.08 Å [MgAs₄ tetrahedron]", "Ag": "4 As at 2.69 Å and 4 Mg at 3.08 Å [AgAs₄ tetrahedron]", "As": "2 Mg at 2.69 Å, 2 Ag at 2.69 Å and 4 Ba at 3.49 Å"}, "shortest_distances_of_other_pairs_Å": {"Ba–Mg": 3.88, "Ba–Ag": 3.88}, "lowest_mixture_of_other_formulas": [{"formula": "BaMg2As2", "space_group": "P-3m1", "share_of_atoms": 0.5, "formation_energy_eV_per_atom": -1.154, "structure_is_from": "the Materials Project"}, {"formula": "BaAs3", "space_group": "C2/m", "share_of_atoms": 0.2, "formation_energy_eV_per_atom": -0.78, "structure_is_from": "the Materials Project"}, {"formula": "BaAgAs", "space_group": "P6_3/mmc", "share_of_atoms": 0.15, "formation_energy_eV_per_atom": -0.946, "structure_is_from": "the Materials Project"}, {"formula": "Ag", "share_of_atoms": 0.15}], "energy_above_that_mixture_meV_per_atom": 72}, "notes_on_the_results": {"notes": ["Through its 8 As, Ba shares faces with 4 Ba, edges with 4 Ba, 4 Mg and 4 Ag, and corners with 8 Mg and 8 Ag. Through its 4 As, Mg shares edges with 4 Ba and 4 Ag, and corners with 8 Ba and 4 Mg (Mg–As–Mg 108°). Through its 4 As, Ag shares edges with 4 Ba and 4 Mg, and corners with 8 Ba and 4 Ag (Ag–As–Ag 108°).", "The formation energy is relative to bcc Ba, hcp Mg, fcc Ag and black As (not its usual form).", "No moments survive from a start with parallel spins."]}, "run_times": {"relaxation_and_ground_state": ["The learned potential PET-MAD, first guess at the structure, which DFT may not use (5 atoms): 12 s on 4 vCPUs (Intel Xeon).", "r²SCAN single point, 4 runs (5 atoms): from 5 s (256 k-points, light settings) to 15 s (800 k-points) on 4 vCPUs (AMD EPYC), summing to 35 s.", "r²SCAN relaxation (5 atoms, 288 k-points, 5 steps): 11 s on 4 vCPUs (AMD EPYC).", "r²SCAN single point with band energies (5 atoms, 400 k-points, bands at 172 k-points): 27 s on 4 vCPUs (AMD EPYC).", "Together these used 5.7 vCPU-minutes."]}}